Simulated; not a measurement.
{"formula": "Ag6SnBi", "space_group": "Pmm2", "property": "plasma frequency and Fermi velocity", "method": {"name": "r²SCAN", "program": "The DFT code and BoltzTraP2 26.3.1", "known_error": "In our tests on 28 metals, its plasma frequencies missed the measured ones by 13% in the median and were mostly too high, most of all in the magnets Fe and FeSn, at 1.7 and 2.6 times the measured."}, "notes": ["BoltzTraP2 interpolated the bands from 1440 irreducible k-points. The sums over the Fermi surface are at 300 K, without spin–orbit coupling. The plasma frequency is Drude's, unscreened. All electrons are taken to have one mean free path λ, which isn't calculated. Correlations that make electrons heavier are left out.", "The remaining notes are on the crystal's structure and ground state.", "r²SCAN puts grey tin, the reference for Sn, about 0.1 eV per atom too far below white tin, the metal (against the real difference in Mehl et al., arXiv:2010.07168). So a metal's formation energy can be about 0.1 eV too high for each Sn atom, as our fit to measured intermetallics also finds, with a wide scatter. That changes its energy above the hull only where elemental Sn is a competing phase."], "values": {"plasma_frequency_eV": 4.88, "rms_fermi_velocity_1e5_m_per_s": 8.63, "resistivity_times_mean_free_path_1e-16_ohm_m2": 18.6, "lowest_plasma_frequency_eV": 4.54, "highest_plasma_frequency_eV": 5.46, "resistivity_times_mean_free_path_along_best_axis_1e-16_ohm_m2": 16.1, "resistivity_times_mean_free_path_along_worst_axis_1e-16_ohm_m2": 20.6}, "structure": {"cell": {"a": 4.802, "b": 6.143, "c": 5.344}, "sites": [["Ag", "1a", 0, 0, 0], ["Ag", "1d", 0.5, 0.5, 0.3754], ["Ag", "2g", 0, 0.2619, 0.5498], ["Ag", "2h", 0.5, 0.2603, 0.8637], ["Sn", "1b", 0, 0.5, 0.048], ["Bi", "1c", 0.5, 0, 0.37]], "relaxed_in": "r²SCAN", "starting_structure": "a calculated one, made by putting other elements into a structure from the Materials Project or the Crystallography Open Database and relaxing it with the learned potential PET-OMat"}, "ground_state": {"method": "r²SCAN", "program": "dft", "energy_above_hull_meV_per_atom": 50, "magnetic_order": "none"}, "notes_on_the_results": {"notes": ["The plasma frequency is 5.46 eV along a, 4.57 along c and 4.54 along b, with a root mean square of 4.88. On their own k-mesh, these sums have 0.24 states per eV and atom at the Fermi level.", "The resistivity times λ is 16.1 × 10⁻¹⁶ Ω m² along a, 19.8 along c and 20.6 along b, with a harmonic mean of 18.6."]}, "run_times": {"this_property": ["r²SCAN single point with band energies (8 atoms, 300 k-points, bands at 96 k-points): 29 s on 4 vCPUs (AMD EPYC).", "r²SCAN single point with band energies, 7 runs (8 atoms, 300 k-points): from 18 s (bands at 220 k-points) to 26 s (bands at 720 k-points) on 16 vCPUs (AMD EPYC), summing to 2.7 min.", "BoltzTraP2, band interpolation and Boltzmann transport, 4 runs (8 atoms, 4 bands): from 12 s (96 irreducible k-points) to 25 s (1,440 irreducible k-points) on 4 vCPUs (AMD EPYC), summing to 67 s.", "Together these used 49 vCPU-minutes."]}}